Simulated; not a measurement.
{"formula": "CsRbSnSe3", "space_group": "C2/m", "property": "electric field gradients and quadrupole couplings", "method": {"name": "r²SCAN+rVV10", "program": "dft", "known_error": "In our tests on 74 crystals, 83 quadrupole couplings of various elements lay typically 10% from the measured ones, and within 25% four times in five, though small ones can be far off."}, "notes": ["The gradients are for atoms at rest. Vzz is the tensor's principal value of largest size. A coupling is the size of eQVzz/h, for the isotope's tabulated quadrupole moment Q (Stone, IAEA, INDC(NDS)-0833, 2021). A site's number counts its element's sites in the structure's order.", "Spin–orbit coupling is left out, which can move the gradients at and beside Sn. In our tests it moved some heavy elements' by next to nothing, and Bi's in Bi₂Se₃ by over half.", "The remaining notes are on the crystal's structure and ground state.", "The gap in r²SCAN+rVV10 is typically 20 to 30% too narrow, by our tests."], "caution": "Some of these results are doubtful; see the notes after them.", "values": {"sites": {"Cs": {"Vzz_1e21_V_per_m2": 5.69, "asymmetry": 0.09, "isotope": "133Cs", "quadrupole_coupling_size_MHz": 0.472, "highest_NQR_line_MHz": 0.101}, "Rb": {"Vzz_1e21_V_per_m2": 1.58, "asymmetry": 0.85, "Vzz_axis": "at 48° to its shortest bond (to Se)", "isotope": "87Rb", "quadrupole_coupling_size_MHz": 5.12, "highest_NQR_line_MHz": 2.85}, "Sn": {"Vzz_1e21_V_per_m2": -12.9, "asymmetry": 0.82}, "Se1": {"Vzz_1e21_V_per_m2": -29.6, "asymmetry": 0.38}, "Se2": {"Vzz_1e21_V_per_m2": 38.5, "asymmetry": 0.12}, "Se3": {"Vzz_1e21_V_per_m2": 37.4, "asymmetry": 0.1}}}, "structure": {"cell": {"a": 14.481, "b": 7.34, "c": 10.437, "beta": 125.83}, "sites": [["Cs", "4i", 0.1926, 0, 0.822], ["Rb", "4i", 0.4141, 0, 0.6332], ["Sn", "4i", 0.1264, 0, 0.1947], ["Se", "4g", 0, 0.262, 0], ["Se", "4i", 0.119, 0, 0.425], ["Se", "4i", 0.3144, 0, 0.2416]], "relaxed_in": "r²SCAN+rVV10", "starting_structure": "a calculated one, made by putting other elements into a structure from the Materials Project or the Crystallography Open Database and relaxing it with the learned potential PET-OMat"}, "ground_state": {"method": "r²SCAN+rVV10", "program": "dft", "energy_above_hull_meV_per_atom": 0, "magnetic_order": "none"}, "notes_on_the_results": {"notes": ["Where the asymmetry is near 1, Vzz's sign and axis say little."]}, "run_times": {"this_property": ["r²SCAN+rVV10 single point with electric field gradients (12 atoms, 96 k-points): 15 s on 16 vCPUs (Intel Xeon)."]}}